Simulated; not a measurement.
{"formula": "Mg2Pd5Ag", "space_group": "I4/mmm", "property": "electric field gradients and quadrupole couplings", "method": {"name": "r²SCAN", "program": "our DFT code", "known_error": "In our tests on 74 crystals, 83 quadrupole couplings of various elements lay typically 10% from the measured ones, and within 25% four times in five, though small ones can be far off."}, "notes": ["The gradients are for atoms at rest. Vzz is the tensor's principal value of largest size. A coupling is the size of eQVzz/h, for the isotope's tabulated quadrupole moment Q (Stone, IAEA, INDC(NDS)-0833, 2021). A site's number counts its element's sites in the structure's order."], "caution": "Some of these results are doubtful; see the notes after them.", "values": {"sites": {"Mg": {"Vzz_1e21_V_per_m2": 0.46, "asymmetry": 0.36, "Vzz_axis": "at right angles to c (towards a neighbouring Ag)", "isotope": "25Mg", "quadrupole_coupling_size_MHz": 2.19, "highest_NQR_line_MHz": 0.641}, "Pd1": {"Vzz_1e21_V_per_m2": -3.98, "asymmetry": 0.0, "isotope": "105Pd", "quadrupole_coupling_size_MHz": 63.5, "highest_NQR_line_MHz": 19.1}, "Pd2": {"Vzz_1e21_V_per_m2": -5.68, "asymmetry": 0.34, "isotope": "105Pd", "quadrupole_coupling_size_MHz": 90.6, "highest_NQR_line_MHz": 26.6}, "Ag": {"Vzz_1e21_V_per_m2": -6.04, "asymmetry": 0.0}}}, "structure": {"cell": {"a": 5.69, "c": 7.659}, "sites": [["Mg", "4c", 0, 0.5, 0], ["Pd", "2a", 0, 0, 0], ["Pd", "8f", 0.25, 0.25, 0.25], ["Ag", "2b", 0, 0, 0.5]], "relaxed_in": "r²SCAN", "starting_structure": "a calculated one from the Alexandria database"}, "ground_state": {"method": "r²SCAN", "program": "our DFT code", "energy_above_hull_meV_per_atom": 19, "magnetic_order": "none"}, "notes_on_the_results": {"notes": ["The gradient at Pd1 and Pd2 is what is left of large parts that cancel. In our repeats of gradients over 0.3 × 10²¹ V/m² that passed our other checks, our DFT code's and VASP's sizes differed by over a quarter at 3 of 36 sites of Pd and 12 of 55 of Pt.", "At Pd1, Pd2 and Ag, a coarser mesh of k-points may change the gradient by up to a quarter, or by 0.04 × 10²¹ V/m² where it is small."]}, "run_times": {"this_property": ["Our DFT code, r²SCAN single point with electric field gradients (8 atoms, 15×15×15 k-mesh): 16 s on 16 vCPUs (AMD EPYC).", "Our DFT code, r²SCAN single point with electric field gradients (8 atoms, 1,536 k-points): 20 s on 4 vCPUs (AMD EPYC).", "Together these used 5.6 vCPU-minutes."]}}